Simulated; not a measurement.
{"formula": "SrMg5Ag2", "space_group": "Immm", "property": "plasma frequency and Fermi velocity", "method": {"name": "r²SCAN", "program": "The DFT code and BoltzTraP2 26.3.1", "known_error": "In our tests on 28 metals, its plasma frequencies missed the measured ones by 13% in the median and were mostly too high, most of all in the magnets Fe and FeSn, at 1.7 and 2.6 times the measured."}, "notes": ["BoltzTraP2 interpolated the bands from 1319 irreducible k-points. The sums over the Fermi surface are at 300 K, without spin–orbit coupling. The plasma frequency is Drude's, unscreened. All electrons are taken to have one mean free path λ, which isn't calculated. Correlations that make electrons heavier are left out."], "values": {"plasma_frequency_eV": 5.79, "rms_fermi_velocity_1e5_m_per_s": 8.12, "resistivity_times_mean_free_path_1e-16_ohm_m2": 12.6, "lowest_plasma_frequency_eV": 5.49, "highest_plasma_frequency_eV": 6.23, "resistivity_times_mean_free_path_along_best_axis_1e-16_ohm_m2": 11.1, "resistivity_times_mean_free_path_along_worst_axis_1e-16_ohm_m2": 13.9}, "structure": {"cell": {"a": 4.381, "b": 8.423, "c": 10.61}, "sites": [["Sr", "2a", 0, 0, 0], ["Mg", "2d", 0.5, 0, 0.5], ["Mg", "8l", 0, 0.1854, 0.3426], ["Ag", "4j", 0.5, 0, 0.2437]], "relaxed_in": "r²SCAN", "starting_structure": "a calculated one from the Alexandria database"}, "ground_state": {"method": "r²SCAN", "program": "dft", "energy_above_hull_meV_per_atom": 26, "magnetic_order": "none"}, "notes_on_the_results": {"notes": ["The plasma frequency is 6.23 eV along a, 5.63 along c and 5.49 along b, with a root mean square of 5.79. On their own k-mesh, these sums have 0.48 states per eV and atom at the Fermi level.", "The resistivity times λ is 11.1 × 10⁻¹⁶ Ω m² along a, 13.3 along c and 13.9 along b, with a harmonic mean of 12.6."]}, "run_times": {"this_property": ["r²SCAN single point with band energies (8 atoms, 288 k-points, bands at 78 k-points): 21 s on 4 vCPUs (AMD EPYC).", "r²SCAN single point with band energies, 6 runs (8 atoms, 288 k-points): from 12 s (bands at 192 k-points) to 24 s (bands at 1,319 k-points) on 16 vCPUs (AMD EPYC), summing to 1.7 min.", "BoltzTraP2, band interpolation and Boltzmann transport, 4 runs (8 atoms, 6 bands): from 10 s (78 irreducible k-points) to 23 s (1,319 irreducible k-points) on 4 vCPUs (AMD EPYC), summing to 56 s.", "Together these used 33 vCPU-minutes."]}}